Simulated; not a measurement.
{"film": "amorphous In–Ga–Zn oxide (In:Ga:Zn = 10:1:1)", "defect": "an oxygen vacancy", "method": "Plane-wave PAW DFT in VASP 6.6.1, with the potentials In_d, Ga_d_GW, Zn, O and H, at 450 eV, in a periodic amorphous cell of about 72 metal atoms, made self-consistent at the one k-point (¼, ¼, ¼). Each run begins with a rough one in PBEsol, which in a charged cell gives a BRMIX warning, as it starts from neutral atoms. Every run is a single point at a structure that r²SCAN relaxed in our DFT code, in a cell that a learned potential had quenched. A defect's structure is a minimum from a search about one site. It needn't be the lowest there, nor its charge the stable one. The cell has one defect for about 100 O, and a uniform background cancels any charge. Its O are matched to the perfect film's by the least movement, which also names any vacant site, and a distance from the defect is from the nearest of that site and its H. The O K edge is the absorption of X-rays by one O's 1s electron, in the dipole approximation, as the mean of three polarisations. The cell is made self-consistent, without spin, with a whole 1s electron or half of one taken from that O and from the cell, in the meta-GGA r²SCAN or LAK. With that density held, the empty levels are found at four special k-points. A line's energy is its level, plus the cost in total energy of the whole hole in the same functional, plus one constant for each method, which puts crystalline ZnO's highest peak at 537.6 eV, the median of seven published spectra, which span 1.1 eV. Lines are Gaussians, 1 eV wide at half height, and there are no vibrations or excitations of a second electron. Everything is for 528 to 548 eV. The edge is where the cross-section first reaches 0.25 Mb, the mean energy is weighted by it, and a peak is a maximum that stands out by 3% of the highest. An initial-state shift is the depth of r²SCAN's 1s level with no hole, less the mean in the perfect cell. For that, the levels of the half of the atoms that lie furthest from the defect are aligned with the perfect cell's. The O is the hydroxyl's, or at a vacancy the one within 4 Å whose level the vacancy changes most, up or down. It's compared with the O at the same site of the perfect film. A film's spectrum would be the mean over all its O. The initial-state shifts aren't corrected for the charged defect's periodic images or background. In, Ga and Zn count as bonded to O within 2.65, 2.35 and 2.5 Å, and to H within 2.45, 2.2 and 2.25, and H to O within 1.3.", "film's_making": "The film is modelled by 7 cubic, periodic and stoichiometric cells of 177 atoms, with no surface and no hydrogen of their own. A learned potential cooled each from a melt, at 30 K/ps from 1,900 to 700 K, at no pressure. Most compositions were cooled more slowly, but those like this one then tend to crystallise. 1 more of this film's cells was dropped for beginning to crystallise. r²SCAN relaxed the cells to zero pressure, though a cube keeps a shear stress of about 1 GPa, and aged them: it put a vacancy (neutral, and +2) or a proton at each O, or a hydride beside each metal atom, relaxed, undid that and relaxed again, and kept any form that was over 0.04 eV lower with no O–O or metal–metal bond. A wider search can still find lower ones. A sputtered or ALD film isn't made so, and its structure may differ.", "known_errors": "At three sites in r²SCAN with a whole hole, a 3×3×3 mesh in place of the four k-points changed the cross-section by 1% on average, and moved the edge and peaks by at most 0.1 eV, though a faint peak can come or go. No larger cell was tried, and no second code has repeated a spectrum.", "lab_check": "Six measured peaks of crystalline β-Ga₂O₃, In₂O₃ and Mg(OH)₂ were compared with our nearest ones. On the scale that we had fixed beforehand, from the highest peaks of ZnO and MgO, r²SCAN's with a whole hole were 1.0 eV off on average, or 30% of the peaks' spacing, which misses our bar of 15%. That matched different peaks of MgO, so after seeing the spectra we set the scale here on ZnO alone. On it the miss is 0.5 eV (15%) with a whole hole in either functional, which is no fresh test. Half a hole does as well on the oxides, but gives no separate first peak in the hydroxide. The heights weren't checked, and we found no measured spectrum of a film like these or of a defect.", "series": "O K edges: oxygen vacancies in amorphous In–Ga–Zn oxide (In:Ga:Zn = 10:1:1)", "cell": {"name": "cell 2, site 141", "atoms_with_no_defect": "In60 Ga6 Zn6 O105", "side_Å": 13.31, "film's_density_g/cm³": 6.57}, "charge": "+2", "metals_about_the_vacant_site_in_the_perfect_film": "In3", "atoms_within_4_Å_of_the_defect_or_described_below,_by_their_numbers_in_this_cell,_xyz_in_Å": "the vacant site: 0.00 0.00 0.00; O 170: -0.97 0.15 -1.28; In 3: -1.30 -0.78 1.70; In 8: 0.94 0.01 -2.14; O 136: -0.08 0.93 2.29; In 15: 1.10 2.03 0.96; O 115: 0.48 -1.81 1.74; O 116: 1.86 -1.68 -1.32; O 84: 2.59 0.51 1.33; O 97: -0.84 2.92 0.16; O 148: -2.95 0.17 0.74; In 50: 1.14 -2.89 0.14; In 41: -1.40 2.22 -1.79; In 9: -3.05 -0.48 -1.35; In 40: 1.85 -0.67 2.91; O 137: 0.46 1.95 -2.98; O 112: 1.77 3.23 -0.60; O 139: 2.93 0.92 -2.24", "O": "atom 136", "is": "the most changed O within 4 Å", "neighbours_(and_how_many_O_each_metal_has)": "Ga at 1.88 Å (4 O), In at 2.09 Å (5 O), In at 2.18 Å (5 O), In at 2.58 Å (6 O)", "from_the_defect_Å": 2.48, "in_the_perfect_film": "Ga at 1.85 Å (4 O), In at 2.10 Å (6 O), In at 2.18 Å (6 O)", "moved_from_there_Å": 0.22, "initial-state_shift_in_r²SCAN_eV": 0.56, "of_which_the_change_from_the_perfect_film_eV": 0.38, "absorption_in_the_perfect_film": {"cross-section_in_Mb_at_every_0.5_eV_from_528_eV": {"r²SCAN, whole hole": "0.00 0.00 0.00 0.00 0.00 0.02 0.06 0.13 0.27 0.46 0.72 0.94 0.93 0.75 0.66 0.65 0.73 0.89 0.95 0.87 0.81 0.79 0.67 0.57 0.51 0.53 0.54 0.49 0.45 0.39 0.33 0.30 0.30 0.31 0.33 0.34 0.33 0.32 0.30 0.26 0.26", "r²SCAN, half a hole": "0.00 0.00 0.00 0.00 0.02 0.05 0.11 0.18 0.29 0.46 0.70 0.90 0.87 0.75 0.65 0.64 0.83 1.03 1.10 1.04 1.02 0.95 0.83 0.71 0.68 0.72 0.70 0.65 0.60 0.52 0.43 0.38 0.38 0.40 0.40 0.39 0.39 0.36 0.30 0.28 0.30", "LAK, whole hole": "0.00 0.00 0.00 0.00 0.00 0.02 0.06 0.14 0.28 0.47 0.71 0.91 0.89 0.75 0.68 0.66 0.72 0.87 0.91 0.81 0.75 0.73 0.62 0.53 0.49 0.51 0.52 0.48 0.44 0.40 0.34 0.31 0.29 0.31 0.33 0.34 0.32 0.31 0.29 0.25 0.26"}, "peaks_in_eV_(and_Mb)": {"r²SCAN, whole hole": "533.7 (0.97), 536.9 (0.95), 540.8 (0.54), 545.4 (0.34)", "r²SCAN, half a hole": "533.6 (0.91), 537.0 (1.10), 540.7 (0.72)", "LAK, whole hole": "533.7 (0.93), 536.8 (0.91), 540.8 (0.53), 545.3 (0.34)"}, "edge_eV": {"r²SCAN, whole hole": 531.95, "r²SCAN, half a hole": 531.82, "LAK, whole hole": 531.91}, "mean_energy_eV": {"r²SCAN, whole hole": 538.43, "r²SCAN, half a hole": 538.66, "LAK, whole hole": 538.4}}, "absorption_with_the_defect": {"cross-section_in_Mb_at_every_0.5_eV_from_528_eV": {"r²SCAN, whole hole": "0.00 0.00 0.00 0.00 0.00 0.02 0.07 0.16 0.34 0.54 0.69 0.78 0.88 0.88 0.76 0.71 0.74 0.79 0.84 0.88 0.87 0.81 0.73 0.59 0.46 0.42 0.44 0.45 0.43 0.40 0.36 0.32 0.30 0.30 0.31 0.34 0.37 0.36 0.35 0.32 0.30", "r²SCAN, half a hole": "0.00 0.00 0.00 0.00 0.01 0.05 0.12 0.23 0.39 0.56 0.63 0.70 0.83 0.86 0.78 0.74 0.81 0.93 1.03 1.08 1.06 1.01 0.93 0.78 0.62 0.58 0.59 0.59 0.55 0.50 0.44 0.40 0.37 0.36 0.39 0.42 0.43 0.41 0.38 0.34 0.32", "LAK, whole hole": "0.00 0.00 0.00 0.00 0.00 0.03 0.08 0.18 0.36 0.55 0.68 0.75 0.83 0.84 0.77 0.72 0.75 0.79 0.81 0.82 0.80 0.75 0.69 0.57 0.45 0.41 0.42 0.43 0.43 0.40 0.35 0.32 0.29 0.30 0.32 0.35 0.37 0.36 0.34 0.32 0.29"}, "peaks_in_eV_(and_Mb)": {"r²SCAN, whole hole": "534.2 (0.90), 537.7 (0.89), 546.1 (0.37)", "r²SCAN, half a hole": "534.3 (0.87), 537.6 (1.08), 545.8 (0.43)", "LAK, whole hole": "534.3 (0.85), 537.6 (0.82), 546.1 (0.37)"}, "edge_eV": {"r²SCAN, whole hole": 531.77, "r²SCAN, half a hole": 531.56, "LAK, whole hole": 531.71}, "mean_energy_eV": {"r²SCAN, whole hole": 538.45, "r²SCAN, half a hole": 538.66, "LAK, whole hole": 538.43}}, "change_from_the_perfect_film_eV": {"edge": {"r²SCAN, whole hole": -0.18, "r²SCAN, half a hole": -0.26, "LAK, whole hole": -0.2}, "mean energy": {"r²SCAN, whole hole": 0.02, "r²SCAN, half a hole": 0.0, "LAK, whole hole": 0.02}}, "run_times": ["r²SCAN ground state, with core levels and field gradients, in VASP, 2 runs (176 to 177 atoms): 630 to 693 s each on 16 vCPUs (Intel Xeon).", "r²SCAN single point with a core hole, and its absorption at that density, in VASP, 2 runs (176 to 177 atoms): 2,522 to 3,080 s each on 16 vCPUs (AMD EPYC).", "r²SCAN single point with half a core hole, and its absorption at that density, in VASP, 2 runs (176 to 177 atoms): 1,922 to 2,883 s each on 16 vCPUs (AMD EPYC).", "LAK single point with a core hole, and its absorption at that density, in VASP, 2 runs (176 to 177 atoms): 2,535 to 2,706 s each on 16 vCPUs (AMD EPYC, Intel Xeon).", "LAK ground state, with core levels and field gradients, in VASP, 2 runs (176 to 177 atoms): 697 to 924 s each on 16 vCPUs (Intel Xeon)."]}